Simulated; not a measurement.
{"formula": "MgMnRu2C", "space_group": "P4/mmm", "property": "altermagnetism and spin splitting", "method": {"name": "r²SCAN", "program": "dft", "known_error": "Its classing of a given order agreed with a second analysis for all 137 antiferromagnets in our tests, so it is as sure as the calculated order and structure."}, "notes": ["The remaining notes are on the crystal's structure and ground state.", "r²SCAN can give a metal moments that are too large, or that the real one lacks, and can choose the wrong order."], "caution": "The crystal's structure or ground state is in some doubt; see the notes after the results.", "values": {"is_altermagnet": false, "largest_spin_moment_within_a_sphere_μB": 2.94}, "structure": {"cell": {"a": 4.071, "c": 3.914}, "sites": [["Mg", "1a", 0, 0, 0], ["Mn", "1c", 0.5, 0.5, 0], ["Ru", "2e", 0, 0.5, 0.5], ["C", "1d", 0.5, 0.5, 0.5]], "relaxed_in": "r²SCAN", "starting_structure": "a calculated one from the Alexandria database"}, "ground_state": {"method": "r²SCAN", "program": "dft", "energy_above_hull_meV_per_atom": 42, "magnetic_order": "antiferromagnetic"}, "notes_on_the_results": {"notes": ["In the calculated order, spins are parallel out to 3.91 Å, and opposed in half of the Mn–Mn pairs at 4.07 Å and in half at 5.65 Å. The real crystal's pattern can be another.", "It isn't an altermagnet, since a translation takes one spin's atoms to the other's, which makes the two spins' bands the same at every k-point. None of the orders that were searched is one.", "The remaining notes are on the crystal's structure and ground state.", "In its magnetic order, a distortion strains the crystal by up to 0.3%, which is averaged out in the structure that is given."]}}